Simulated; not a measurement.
{"formula": "BaCoRuP2", "space_group": "I-4m2", "property": "Bader charges", "method": {"name": "r²SCAN, with Bader's analysis of the density", "program": "our DFT code", "known_error": "In our tests on over 100 crystals, our DFT code's and VASP's mean charges of an element differed by 0.01 e in the median, and by about 0.3 e at most, in perchlorates, where our DFT code's match a calculation with all the electrons."}, "notes": ["A Bader charge is not an oxidation state: in a salt it's usually smaller, and in an alloy it also counts how the atoms share the space.", "Our own script averages the atoms' charges, and gives any maximum of the density on a bond between two like atoms of a non-metal or metalloid to those atoms.", "Electrons between the atoms, as in an electride, count as an atom's unless the density has a maximum there.", "The remaining notes are on the crystal's structure and ground state.", "r²SCAN puts the magnetic metals Cr, Fe and Co too low in energy beside many of their compounds, so one that has been made can seem unstable, most of all where that element is among its competing phases."], "values": {"mean_charges_e": {"Ba": 1.32, "Co": 0.16, "Ru": -0.12, "P": -0.68}, "mean_basin_volumes_Å3": {"Ba": 25.3, "Co": 12.1, "Ru": 16.7, "P": 20.1}}, "structure": {"cell": {"a": 3.857, "c": 12.657}, "sites": [["Ba", "2a", 0, 0, 0], ["Co", "2c", 0, 0.5, 0.25], ["Ru", "2d", 0, 0.5, 0.75], ["P", "4e", 0, 0, 0.3436]], "relaxed_in": "r²SCAN", "starting_structure": "a calculated one, made by putting other elements into a structure from the Materials Project or the Crystallography Open Database and relaxing it with the learned potential PET-OMat"}, "ground_state": {"method": "r²SCAN", "program": "our DFT code", "energy_above_hull_meV_per_atom": 6, "magnetic_order": "none"}, "run_times": {"this_property": ["Our DFT code, r²SCAN single point with Bader charges (5 atoms, 972 k-points): 23 s on 4 vCPUs (AMD EPYC)."]}}